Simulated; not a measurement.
{"formula": "Ni5FeO4(BO3)2", "space_group": "Pmc2_1", "property": "relaxed structure and formation energy", "method": {"name": "r²SCAN+U (U = 2.4 eV on Ni and 2.5 eV on Fe)", "program": "dft", "known_error": "On oxides and halides with a U in our tests, it missed measured formation enthalpies by 0.03 eV per atom and volumes by 1% on average. Its competing phases and elements may have used any of our builds. Put on one zero, their energies agreed within 0.13 meV per atom in nine of ten, but about one magnetic run in fifty ended in another state."}, "notes": ["A learned potential took the relaxation's first steps, and DFT finished it. No distortion of lower symmetry was looked for, except any that an order of spins or orbitals brings, so the crystal may be unstable against one.", "The hull is built from a list of measured and predicted phases of these elements, in the same method. Most of those were relaxed by a learned potential and then loosely by DFT, which in a few left the potential's cell as it was.", "The energies of the metals with a U, and of O₂, F₂ and Cl₂, each have a shift that is fitted to measured formation enthalpies.", "A label such as Ni1 counts that element's sites, in the structure's order.", "The formation energy is relative to Ni's fitted energy, Fe's fitted energy, α-rhombohedral B and O₂'s fitted energy.", "Our list of phases has no other structure of this formula, so none was compared.", "Its gap is called direct or indirect in the zone of the magnetic cell, which is twice as large as the crystal's primitive cell and folds its bands.", "In our tests on oxides, the gap in r²SCAN with a U missed measured ones by 0.5 eV on average, and was about as often too wide as too narrow.", "r²SCAN+U can choose the wrong magnetic order, or give one to a crystal that really has none."], "caution": "Some of these results are doubtful; see the notes after them.", "values": {"formation_energy_eV_per_atom": -1.707, "energy_above_hull_meV_per_atom": 0, "band_gap_eV": 0.21, "gap_is_direct": false, "least_direct_gap_eV": 0.33, "density_g_per_cm3": 5.29, "volume_Å3_per_atom": 9.26, "magnetic_order": "antiferromagnetic", "kind_of_order_is_decided_in_this_method": true, "net_moment_μB_per_formula_unit": 0.0, "dimensions_of_bonding": 3, "is_polar": true, "nearest_neighbours_Å": {"B–O": 1.37, "Ni–O": 1.93, "Fe–O": 1.95}, "neighbours": {"Ni1, Ni2 and Ni3": "6 O at 1.96 to 2.12 Å [NiO₆ octahedron, angles 83 to 98°]", "Ni4": "6 O (2 at 1.93, 2 at 2.00 and 2 at 2.09 Å) and 1 Ni at 2.73 Å [NiO₆ octahedron, angles 82 to 101°]", "Ni5": "6 O (3 at 2.05 and 3 at 2.08 Å) and 1 Ni at 2.73 Å [NiO₆ octahedron, angles 84 to 96°]", "Fe": "6 O at 1.95 to 2.10 Å [FeO₆ octahedron, angles 83 to 100°]", "B1 and B2": "3 O at 1.37 to 1.39 Å", "O1": "5 Ni (2 at 2.00, 1 at 2.02 and 2 at 2.08 Å)", "O2": "4 Ni (2 at 1.93, 1 at 1.96 and 1 at 2.01 Å)", "O3": "2 Fe at 1.95 Å and 2 Ni at 1.96 and 2.04 Å", "O4": "3 Ni at 2.05 Å and 2 Fe at 2.07 Å", "O5, O6, O7 and O8": "1 B at 1.37 to 1.38 Å and 3 Ni at 2.05 to 2.12 Å", "O9 and O10": "1 B at 1.38 to 1.39 Å, 1 Fe at 2.08 to 2.10 Å and 2 Ni at 2.11 to 2.12 Å"}, "shortest_distances_of_other_pairs_Å": {"Ni–Fe": 2.79, "Fe–Fe": 2.97}, "lowest_mixture_of_other_formulas": [{"formula": "Ni3O2(BO3)", "space_group": "P2/m", "share_of_atoms": 0.5, "formation_energy_eV_per_atom": -1.608, "structure_is_by_analogy": true}, {"formula": "Ni2FeO2(BO3)", "space_group": "Pbam", "share_of_atoms": 0.5, "formation_energy_eV_per_atom": -1.803, "structure_is_from": "the Materials Project"}], "energy_above_that_mixture_meV_per_atom": -1}, "structure": {"cell": {"a": 2.973, "b": 9.149, "c": 12.262}, "sites": [["Ni", "2a", 0, 0.245, 0], ["Ni", "2a", 0, 0.2461, 0.281], ["Ni", "2a", 0, 0.2463, 0.562], ["Ni", "2b", 0.5, 0.0091, 0.1673], ["Ni", "2b", 0.5, 0.2469, 0.7816], ["Fe", "2b", 0.5, 0.4894, 0.3965], ["B", "2b", 0.5, 0.0262, 0.4206], ["B", "2b", 0.5, 0.4766, 0.1423], ["O", "2a", 0, 0.1289, 0.7016], ["O", "2a", 0, 0.1385, 0.1384], ["O", "2a", 0, 0.3575, 0.425], ["O", "2a", 0, 0.3622, 0.8578], ["O", "2b", 0.5, 0.1013, 0.3234], ["O", "2b", 0.5, 0.1001, 0.5179], ["O", "2b", 0.5, 0.125, 0.9217], ["O", "2b", 0.5, 0.3732, 0.641], ["O", "2b", 0.5, 0.3996, 0.0447], ["O", "2b", 0.5, 0.4, 0.2391]], "relaxed_in": "r²SCAN+U (U = 2.4 eV on Ni and 2.5 eV on Fe)", "before_relaxation": {"source": "a guess, made by putting other elements into another crystal's structure, and relaxing or resizing it with learned potentials", "space_group": "Pmc2_1", "cell": {"a": 2.968, "b": 9.108, "c": 12.19}, "sites": [["Ni", "2a", 0, 0.2436, 0], ["Ni", "2a", 0, 0.2477, 0.2788], ["Ni", "2a", 0, 0.2486, 0.5623], ["Ni", "2b", 0.5, 0.0093, 0.1668], ["Ni", "2b", 0.5, 0.2458, 0.7799], ["Fe", "2b", 0.5, 0.4918, 0.3942], ["B", "2b", 0.5, 0.0277, 0.4202], ["B", "2b", 0.5, 0.4754, 0.1407], ["O", "2a", 0, 0.1342, 0.7026], ["O", "2a", 0, 0.139, 0.1371], ["O", "2a", 0, 0.3593, 0.4251], ["O", "2a", 0, 0.3617, 0.8556], ["O", "2b", 0.5, 0.1031, 0.3221], ["O", "2b", 0.5, 0.1031, 0.5182], ["O", "2b", 0.5, 0.124, 0.9216], ["O", "2b", 0.5, 0.374, 0.6389], ["O", "2b", 0.5, 0.3972, 0.0431], ["O", "2b", 0.5, 0.4001, 0.2388]]}}, "notes_on_the_results": {"notes": ["Through its 6 O, each Ni shares edges with 4 to 7 Ni and 0 to 2 Fe, and corners with 1 to 4 Ni (Ni–O–Ni 118 to 164°), 0 to 2 Fe and 2 to 4 B. Through its 6 O, Fe shares edges with 5 Ni and 2 Fe, and corners with 4 Ni and 2 B. Through its 3 O, B1 shares corners with 9 Ni. Through its 3 O, B2 shares corners with 7 Ni and 2 Fe.", "The relaxed crystal is itself among the listed phases, one built by analogy with a form of Ni₅MnB₂O₁₀.", "Occupations of the d shells' natural orbitals, out of 1 for each spin, with U = 2.5 eV on Fe and 2.4 eV on Ni: Ni1, majority 1.00 × 3, 0.99, 0.97 and minority 1.00 × 3, 0.17, 0.12; Ni2, majority 1.00 × 4, 0.99 and minority 1.00, 0.99 × 2, 0.16, 0.13; Ni3, majority 1.00 × 4, 0.99 and minority 1.00, 0.99 × 2, 0.16, 0.12; Ni4, majority 1.00 × 4, 0.75 and minority 1.00 × 3, 0.25, 0.18. Other sites are left out.", "The electrons with a U may settle in several states, and this is the lowest that a search found in this cell."]}, "run_times": {"relaxation_and_ground_state": ["The learned potential PET-OMat, first guess at the structure, which DFT may not use (36 atoms): 14 s on 4 vCPUs (AMD EPYC).", "r²SCAN+U single point, 3 runs (36 atoms, spin-polarised): from 61 s (28 k-points) to 94 s (32 k-points) on 4 vCPUs (AMD EPYC), summing to 3.8 min.", "r²SCAN+U single point, 72 runs: from 18 s (36 atoms, 84 k-points, light settings) to 2.2 min (72 atoms, 56 k-points, spin-polarised) on 16 vCPUs, summing to 65 min.", "r²SCAN+U search for the lowest filling of the orbitals, 2 runs (spin-polarised, light settings): 4.0 min (72 atoms, 6 k-points) and 7.3 min (36 atoms, 10 k-points) on 4 vCPUs (AMD EPYC).", "r²SCAN+U relaxation, 5 runs (spin-polarised): from 53 s (36 atoms, 60 k-points, 5 steps) to 2.0 min (72 atoms, 32 k-points, 6 steps) on 16 vCPUs (AMD EPYC), summing to 7.3 min.", "r²SCAN+U single point with band energies, 2 runs (72 atoms, 56 k-points, spin-polarised): 2.9 min (bands at 34 k-points) and 4.9 min (bands at 81 k-points) on 16 vCPUs (AMD EPYC).", "Together these used 22 vCPU-hours."]}}